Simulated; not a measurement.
{"formula": "Ag2GaAlO4", "space_group": "I-4", "property": "dielectric response", "method": {"name": "r²SCAN perturbation theory, at 0 K", "program": "dft", "known_error": "In our tests against measurements, in r²SCAN, electronic permittivities under 5, in transition metals' compounds, were typically 10% off (4 crystals), and static ones under 20 were 4% off (85, mostly measured at room temperature)."}, "notes": ["In our tests on crystals that have gaps under 1.5 eV and no Pb or Bi, the electronic permittivity was up to 40% off.", "The indices and the reflectance, at normal incidence, hold well below the gap and above the vibrations, and the polarisability is by Clausius and Mossotti's relation. A single permittivity is a mean over directions, and the single index and the reflectance follow from the mean electronic permittivity. The principal indices are listed lowest first, and the birefringence is their spread.", "Tensors have x along a and y in the plane of a and b, and a Born tensor is that of the atom at its site's listed position, with a row for each direction of the field. An element's sites are numbered in the structure's order.", "The listed frequencies are harmonic, at Γ and transverse, with each degenerate set given once. Stability away from Γ wasn't calculated.", "The static permittivity is for a cell that keeps its shape, so it leaves out any part from a piezoelectric strain.", "The remaining notes are on the crystal's structure and ground state.", "r²SCAN puts Cu's and Ag's filled d levels too high, so such a compound's gap is typically 0.8 to 1.5 eV too narrow, and can close."], "caution": "Some of these results are doubtful; see the notes after them.", "structure": {"cell": {"a": 5.042, "c": 8.234}, "sites": [["Ag", "2a", 0, 0, 0], ["Ag", "2c", 0, 0.5, 0.25], ["Ga", "2b", 0, 0, 0.5], ["Al", "2d", 0, 0.5, 0.75], ["O", "8g", 0.1529, 0.2563, 0.6285]], "relaxed_in": "r²SCAN", "starting_structure": "a calculated one from the Alexandria database"}, "values": {"static_permittivity": 10.4, "electronic_permittivity": 4.21, "ionic_permittivity": 6.16, "refractive_index": 2.05, "principal_refractive_indices": [2.026, 2.066, 2.066], "birefringence": 0.04, "reflectance_below_the_gap": 0.119, "electronic_polarisability_Å3_per_formula_unit": 12.9, "static_permittivity_tensor": [[8.77, 0, 0], [0, 8.77, 0], [0, 0, 13.6]], "electronic_permittivity_tensor": [[4.27, 0, 0], [0, 4.27, 0], [0, 0, 4.1]], "born_charges_e": [{"site": "Ag1", "mean": 1.32, "tensor": [[1.42, -0.03, 0], [0.03, 1.42, 0], [0, 0, 1.12]]}, {"site": "Ag2", "mean": 1.31, "tensor": [[1.4, -0.03, 0], [0.03, 1.4, 0], [0, 0, 1.15]]}, {"site": "Ga", "mean": 2.86, "tensor": [[2.86, 0.17, 0], [-0.17, 2.86, 0], [0, 0, 2.85]]}, {"site": "Al", "mean": 2.67, "tensor": [[2.67, 0.02, 0], [-0.02, 2.67, 0], [0, 0, 2.66]]}, {"site": "O", "mean": -2.04, "tensor": [[-1.96, -0.05, -0.01], [0.02, -2.22, -0.34], [0, -0.28, -1.94]]}], "infrared_active_frequencies_cm-1": [54, 57, 66, 136, 234, 280, 309, 373, 507, 523, 762, 771], "permittivity_that_each_adds": [0.15, 0.07, 1.77, 0.78, 0.53, 0.9, 0.64, 0.14, 0.0, 0.66, 0.2, 0.32], "other_optical_frequencies_cm-1": [330, 449, 786], "highest_polar_longitudinal_frequency_cm-1": 826}, "ground_state": {"method": "r²SCAN", "program": "dft", "energy_above_hull_meV_per_atom": 90, "magnetic_order": "none"}, "notes_on_the_results": {"notes": ["The k-mesh may be coarse for the vibrations. It wasn't refined further, since a small error in their forces would change the static permittivity by under 4%.", "The least direct gap is only 1.04 eV in r²SCAN, whose gaps are usually too narrow, so the electronic permittivity and the figures that grow with it may be too large. In our tests r²SCAN's ε∞ was 7% above measurement in GaAs, but 29% in Cu₂O, whose band edge has d states.", "Of the 6.16 that the ions add to the mean permittivity, 1.77 comes from the vibration at 66 cm⁻¹ (kinetic energy 44% Ag, 26% Ga and 21% O), 0.90 from that at 280 cm⁻¹ (64% O and 35% Ga) and 0.78 from that at 136 cm⁻¹ (42% Ag, 32% Ga and 17% O). The lowest vibration that adds 0.1 or more is at 54 cm⁻¹ (98% Ag), and adds 0.15. The polar vibrations' mean frequency, weighted by what each adds and taken over inverse squares, is 106 cm⁻¹.", "The lowest optical vibration's kinetic energy is 98% Ag, and the highest one's 100% O."]}, "run_times": {"this_property": ["r²SCAN DFPT Γ-point phonons, permittivity and Born charges with their ground state (8 atoms, 6×6×6 k-mesh, further k-points of its own for the field's response): 46 s on 16 vCPUs (AMD EPYC)."]}}